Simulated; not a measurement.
{"formula": "BaF2", "space_group": "Pnma", "property": "electric field gradients and quadrupole couplings", "method": {"name": "r²SCAN", "program": "dft", "known_error": "In our tests on 74 crystals, 83 quadrupole couplings of various elements lay typically 10% from the measured ones, and within 25% four times in five, though small ones can be far off."}, "notes": ["The gradients are for atoms at rest. Vzz is the tensor's principal value of largest size. A coupling is the size of eQVzz/h, for the isotope's tabulated quadrupole moment Q (Stone, IAEA, INDC(NDS)-0833, 2021). A site's number counts its element's sites in the structure's order.", "The remaining notes are on the crystal's structure and ground state.", "A real form can lie above another if it is made at high pressure or temperature. DFT can also misrank two forms, as r²SCAN puts rutile above anatase, and hcp Co above bcc.", "The gap of a halide in r²SCAN is typically 25 to 35% too narrow, by our tests."], "structure": {"cell": {"a": 6.692, "b": 4.042, "c": 7.929}, "sites": [["Ba", "4c", 0.2492, 0.25, 0.1161], ["F", "4c", 0.3578, 0.25, 0.4308], ["F", "4c", 0.4699, 0.25, 0.8305]], "relaxed_in": "r²SCAN", "starting_structure": "a calculated one from the Materials Project"}, "values": {"sites": {"Ba": {"Vzz_1e21_V_per_m2": -7.57, "asymmetry": 0.78, "Vzz_axis": "towards a neighbouring F", "isotope": "137Ba", "quadrupole_coupling_size_MHz": 43.2, "highest_NQR_line_MHz": 23.7}, "F1": {"Vzz_1e21_V_per_m2": 0.96, "asymmetry": 0.45}, "F2": {"Vzz_1e21_V_per_m2": -1.04, "asymmetry": 0.03}}}, "ground_state": {"method": "r²SCAN", "program": "dft", "energy_above_hull_meV_per_atom": 20, "magnetic_order": "none"}, "notes_on_the_results": {"notes": ["The remaining notes are on the crystal's structure and ground state.", "The crystal lies 20 meV per atom above another structure of this formula, a measured one (COD 9009004) in space group Fm-3m."]}, "run_times": {"this_property": ["r²SCAN single point with electric field gradients (12 atoms, 200 k-points): 13 s on 4 vCPUs (AMD EPYC)."]}}